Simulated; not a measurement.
{"formula": "Ba2SrAg2", "space_group": "P4/mbm", "property": "optical response and colour of a metal", "method": {"name": "r²SCAN", "program": "dft", "known_error": "In our tests on 21 metals, its reflectance near 633 nm missed the measured one by 4 percentage points in the median, but by 19 to 28 in copper, TiN and AuAl₂, and in an earlier test by 38 in VN."}, "notes": ["The spectrum is that of independent particles, without local fields or spin–orbit coupling. The free electrons' damping isn't calculated, but taken as 0.1 eV. The transitions between bands are smeared by 0.1 eV, and their lifetimes, which would smooth peaks and dips, are left out.", "A reflectance is a flat surface's at normal incidence, and the colour is that of its mirror reflection in daylight. They and ε are means over polarisations. The film is free-standing and has that mean ε, and the sunlight is AM1.5G. The sphere is far smaller than the wavelength, and a value for a range is a mean over photon energy. The dip is the lowest clear local minimum from 390 to 750 nm, and its place is only rough.", "r²SCAN puts the filled d bands of Ag too high, so any transitions from them begin too low, in a true metal by some tenths of an eV.", "The lowest plasmon is taken as the first energy at which ε₁ rises through zero with an ε₂ under 2, or under 5 if that zero is sharp. The strongest peak of energy loss can lie far higher."], "values": {"unscreened_plasma_energy_of_free_electrons_eV": 2.23, "polarisation_of_plasmon_and_onset": "none, as they are those of the mean ε", "lowest_plasmon_eV": 4.55, "interband_onset_eV": null, "width_of_clear_window_above_plasmon_eV": 0.0, "reflectance_percent": {"450 nm": 47, "550 nm": 51, "633 nm": 64, "650 nm": 65}, "permittivity_at_633_nm": {"ε1": -7.2, "ε2": 7.7}, "dip_in_reflectance": {"wavelength_nm": 480, "reflectance_percent": 42}, "interband_ε2": {"0.5 eV": 57, "0.75 eV": 45, "1 eV": 36, "1.25 eV": 22, "1.5 eV": 15, "2 eV": 7.2, "3 eV": 5.3, "5 eV": 2.6}, "plasmonic_quality_−ε1/ε2_at_633_nm": 0.93, "colour_CIELAB": {"L*": 78, "a*": 8, "b*": 6, "C*": 10}, "sunlight_absorbed_by_an_opaque_piece_percent": 39, "daylight_through_a_10_nm_film_percent": 51, "width_of_hyperbolic_range_eV": 0.0, "absorption_of_a_small_sphere_in_water_um2_per_um3": {"400 to 700 nm": 38, "700 to 1350 nm": 6.8}, "mean_interband_ε2_from_800_to_2500_nm": 34}, "structure": {"cell": {"a": 8.908, "c": 4.856}, "sites": [["Ba", "4g", 0.168, 0.668, 0], ["Sr", "2b", 0, 0, 0.5], ["Ag", "4h", 0.3814, 0.8814, 0.5]], "relaxed_in": "r²SCAN", "starting_structure": "a calculated one from the Open Quantum Materials Database"}, "ground_state": {"method": "r²SCAN", "program": "dft", "energy_above_hull_meV_per_atom": 7, "magnetic_order": "none"}, "notes_on_the_results": {"notes": ["The free electrons' plasma energy is 2.23 eV (2.2 across c and 2.3 along c). With the transitions between bands, the lowest plasmon lies at 4.55 eV, where the mean ε₁ rises through zero and ε₂, with the free electrons' part, is 2.0. By axis, the lowest plasmons are: 4.51 eV across c and 7.96 eV (a zero at 3.68 eV is too damped) along c.", "Up to 8 eV, the mean ε₂ of the transitions between bands has local peaks of 3.2 at 4.0 eV and 3.7 at 5.5 eV. It is already over 1 at 0.3 eV, the lowest energy that is looked at, so no onset is given. It is over 1 at the plasmon, so no clear window, in which it would stay under 1, opens there.", "Between 0.5 and 5 eV, a small sphere of it in water absorbs with its most prominent peak at 3.40 eV, where its cross-section for each volume is 148 μm² per μm³ and ε is −3.1 + 1.9i for the polarisation that absorbs most. The sphere's plasmon needs ε₁ near −3.5 and a small ε₂.", "From 7.49 eV to 7.96 eV, ε₁ is negative for one polarisation and positive for another, and that is the widest of several such stretches. But to count as hyperbolic it has to be larger in size than ε₂ in both, and no such range is 0.05 eV wide. Within that stretch it comes nearest at 7.78 eV, where ε is 0.12 + 0.84i across c and −0.11 + 0.82i along c."]}, "run_times": {"this_property": ["r²SCAN single point with independent-particle optics (10 atoms, 160 k-points, 80-point k-mesh for the optics, 200 bands, k·p interpolation between the k-points): 2.2 min on 4 vCPUs (AMD EPYC)."]}}